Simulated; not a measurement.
{"formula": "SnP2Se6", "space_group": "R3", "property": "large polarons", "method": {"name": "r²SCAN+rVV10, by Fröhlich's model and Feynman's solution of it, from the band masses, the Born charges and the vibrations at Γ, with the response to a field in r²SCAN", "program": "dft", "known_error": "In our tests on six simple semiconductors and halides, the electrons' coupling lay within 20% of the value that follows from measurements in five (listed by Devreese, arXiv:cond-mat/0004497) and was half of it in CuCl (whose measured phonon we took from memory), and holes, edges of d or f bands and compounds of Pb, Bi or Po weren't tested."}, "notes": ["Spin–orbit coupling is left out. Where an edge is made of the levels of Sn or Se, other than s levels, it can change that carrier's mass severalfold, and the other values change with the mass.", "Masses are in electron masses, at the polar phonons' energy from each band edge, and α is the Fröhlich coupling. The model leaves out short-range forces, which can trap a carrier whatever its α.", "Here k is in the reciprocal vectors of the cell that is given."], "caution": "Some of these results are doubtful; see the notes after them.", "values": {"electron_frohlich_coupling": 0.489, "electron_polaron_binding_meV": 10, "electron_polaron_mass_m_e": 0.27, "hole_frohlich_coupling": 0.982, "hole_polaron_binding_meV": 20, "hole_polaron_mass_m_e": 1.1, "mean_longitudinal_polar_phonon_meV": 21}, "structure": {"cell": {"a": 6.359, "c": 20.079}, "sites": [["Sn", "3a", 0, 0, 0], ["P", "3a", 0, 0, 0.2758], ["P", "3a", 0, 0, 0.3876], ["Se", "9b", 0.0018, 0.6614, 0.5796], ["Se", "9b", 0.0036, 0.3362, 0.0852]], "relaxed_in": "r²SCAN+rVV10", "starting_structure": "a calculated one, made by putting other elements into a structure from the Materials Project or the Crystallography Open Database and relaxing it with the learned potential PET-OMat"}, "ground_state": {"method": "r²SCAN+rVV10", "program": "dft", "energy_above_hull_meV_per_atom": 0, "magnetic_order": "none"}, "notes_on_the_results": {"notes": ["ε∞ is 8.24 and ε₀ is 12.0, and 1/ε∞ − 1/ε₀, as a mean over directions, is 0.0364. The longitudinal polar modes that screen most lie between 11 and 56 meV. One mean stands for them only roughly.", "Electrons, at Γ: the conductivity mass is 0.25, and α uses ⟨√m⟩² = 0.26. Summed over the polar modes, α is 0.49, and with a mean phonon of 21 meV the length √(ħ/2mω) is 26.6 Å. The polaron is bound by 10.1 meV, and its mass is 0.27. With the band's anisotropy, the coupling is taken to add to the polaron's mass as α = 0.55 would in a round band. By direction and band, the masses run from about 0.19 to 0.59 or more, so one mass stands for them only roughly.", "Holes, at a point near k = (0.33, 0.33, 0.5): the conductivity mass is 0.87, and α uses ⟨√m⟩² = 1.1. Summed over the polar modes, α is 0.98, and with a mean phonon of 20 meV the length √(ħ/2mω) is 12.8 Å. The polaron is bound by 20.2 meV, and its mass is 1.1. With the band's anisotropy, the coupling is taken to add to the polaron's mass as α = 1.44 would in a round band. By direction and band, the masses run from about 0.49 to 12 or more, so one mass stands for them only roughly.", "With so narrow a calculated gap, ε∞ and a light band's mass can be far off, and the polarons' values with them.", "The remaining notes are on the crystal's structure and ground state.", "At its size, the gap in r²SCAN+rVV10 is typically 20 to 40% too narrow, by our tests, and can be under half the real one."]}, "run_times": {"this_property": ["r²SCAN+rVV10 finite-difference Γ-point phonons with their ground state (9 atoms, 100 k-points): 71 s on 16 vCPUs (AMD EPYC).", "r²SCAN DFPT permittivity and Born charges with their ground state (9 atoms, 100 k-points, further k-points of its own for the field's response): 49 s on 16 vCPUs (AMD EPYC).", "r²SCAN+rVV10 single point with band energies, 2 runs (9 atoms, 100 k-points): 10 s (bands at 77 k-points) and 22 s (bands at 393 k-points) on 16 vCPUs (AMD EPYC).", "r²SCAN+rVV10 single point with band energies (9 atoms, 100 k-points, bands at 1 k-point): 11 s on 4 vCPUs (AMD EPYC).", "Together these used 41 vCPU-minutes."]}}